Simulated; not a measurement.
{"formula": "Ba3CaMg", "space_group": "Pm-3m", "property": "Bader charges", "method": {"name": "r²SCAN, with Bader's analysis of the density", "program": "our DFT code", "known_error": "In our tests on over 100 crystals, our DFT code's and VASP's mean charges of an element differed by 0.01 e in the median, and by about 0.3 e at most, in perchlorates, where our DFT code's match a calculation with all the electrons."}, "notes": ["Sites are numbered by element in the order of the structure's list, and are given only where an element's atoms differ by 0.05 e or more.", "A Bader charge is not an oxidation state: in a salt it's usually smaller, and in an alloy it also counts how the atoms share the space.", "Our own script averages the atoms' charges, and gives any maximum of the density on a bond between two like atoms of a non-metal or metalloid to those atoms."], "caution": "Some of these results are doubtful; see the notes after them.", "structure": {"cell": {"a": 9.195}, "sites": [["Ba", "1a", 0, 0, 0], ["Ba", "8g", 0.2716, 0.2716, 0.2716], ["Ca", "3d", 0.5, 0, 0], ["Mg", "3c", 0, 0.5, 0.5]], "relaxed_in": "r²SCAN", "starting_structure": "a calculated one from the Alexandria database"}, "values": {"mean_charges_e": null}, "ground_state": {"method": "r²SCAN", "program": "our DFT code", "energy_above_hull_meV_per_atom": 75, "magnetic_order": "ferromagnetic"}, "notes_on_the_results": {"notes": ["A run for this analysis departs from the ground state's: a moment differs by 0.41 μB. So one of the two isn't converged, or they are in different states. For that reason its figures, which follow, don't count as the crystal's values.", "Bader charges, in e, as each element's mean: Ba +0.69, Ca −0.48 and Mg −1.60.", "Where an element's atoms differ, their charges by site are: Ba1 +0.41 and Ba2 +0.73.", "The atoms' regions have mean volumes, in Å³, of: Ba 44.6, Ca 59.4 and Mg 66.1.", "The remaining notes are on the crystal's structure and ground state.", "DFT often gives a metal weak moments that the real one lacks, so this one's may not be real."]}, "run_times": {"this_property": ["Our DFT code, r²SCAN single point with Bader charges, 2 runs (15 atoms, 128 k-points, spin-polarised): 97 s to 1.8 min each on 16 vCPUs (Intel Xeon)."]}}